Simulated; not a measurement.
{"material": "amorphous SiO₂/largely crystalline HfO₂ with an oxide layer of 75% Dy and 25% Sn", "family": "dipole layers between amorphous silica and largely crystalline hafnia", "design": {"dopant": "Dy", "codopant": "Sn", "share": 25}, "added_cations_1e14_per_cm2": {"Dy": 5.44, "Sn": 1.81}, "method": "Learned potentials made this structure. NEP89 quenched the two films, and PET-MAD relaxed them, and then, with every mass set to 25 u, melted the middle of the stack at 5000 K, held it at 3200 K for 4.5 ps, cooled it to 1400 K in 9 ps and then to 100 K, and relaxed it. r²SCAN in our DFT code at 500 eV (PAW, Γ point, dipole correction) then relaxed it for up to 12 steps, towards 0.12 eV/Å. Atoms tagged 0 stayed where the potentials put them, and those tagged 2 moved as one body. The undoped stacks' and crystalline oxides' values were calculated beforehand in our DFT code, with the same PAW files. A threshold shift is the vacuum step of a blank, which is the same stack with a layer of HfO₂, less this stack's. The learned potential is poor for open 4f shells, so it melted Y in place of Dy, and only the DFT relaxation tells the two apart. There Dy is trivalent, with its 4f electrons held in the core, so their levels are left out of the gap.", "check_against_measurements": "This method missed its check: for six elements, differences between mean shifts were 0.32 V off, where 0.25 was allowed and predicting no change gives 0.44. That supports a large change's direction, and not its size. The other quantities are unchecked. Measured with Dy alone, in other stacks: about −0.25 V from a 1 nm cap, of which an unknown share reached the interface (Van Elshocht et al., Journal of Vacuum Science and Technology B 27, 209, 2009). No measured shift was compared for Sn.", "limits": "There is no silicon channel, gate metal or fixed charge, and the layer was put at the interface by hand. The potentials have no explicit long-range electrostatics. PET-MAD's energies favour large dipoles more than r²SCAN's do, so it probably exaggerates differences between layers. The slab's free faces can set its gap. The melt's height is fixed by an assumed volume for each oxide, which the added thickness mostly repeats.", "note": "This is one small glass. Its step scatters from glass to glass by 0.6 to 1.2 V, depending on the layer, so only the mean of many is a prediction. A state's shares are as our DFT code divides it among the atoms, and another division would give other shares.", "caution": "Some of these results are doubtful; see the notes after them.", "zero_of_the_shifts": "The blank only adds HfO₂ to HfO₂, which should shift nothing, yet its vacuum step lies 0.26 ± 0.05 V from that of the stack with no layer, for an unknown cause. So the zero of these shifts is unsure by about that much, and those from the blank were mostly more negative than the measured ones. This layer's mean shift is negative from the blank and positive from the stack with no layer, so the calculation doesn't show which way it moves a threshold.", "threshold_shift_of_all_cells_V": {"mean": -0.245, "standard_error": 0.073, "cells": 123, "mean_from_the_stack_with_no_layer": 0.01}, "r2SCAN": {"vacuum_step_hafnia_less_silica_eV": -1.145, "slab_gap_eV": 3.383, "highest_filled_state_shares": {"O": 0.96, "Si": 0.0, "Hf": 0.01, "Dy": 0.01, "Sn": 0.01}, "lowest_empty_state_shares": {"O": 0.57, "Si": 0.01, "Hf": 0.15, "Dy": 0.04, "Sn": 0.23}, "threshold_shift_V": -0.439, "largest_force_left_eV_per_angstrom": 1.353, "dopants": {"Dy": {"effective_coordination_number": 5.23, "oxygen_bond_angstrom": 2.269, "share_of_its_oxygens_on_Si": 0.54, "share_of_its_oxygens_on_Hf": 0.58}, "Sn": {"effective_coordination_number": 4.89, "oxygen_bond_angstrom": 2.017, "share_of_its_oxygens_on_Si": 0.11, "share_of_its_oxygens_on_Hf": 0.67}}, "Si_O_Si_bridges": 40, "oxygens_on_one_Si": 16, "O_O_bonds": 0}, "structure_from_the_learned_potentials": {"cell_angstrom": [10.5, 10.5, 29.0], "elements": "O O Si O O O O Si O O O Si O O O Si O Si Si O O O O O O O Si O Si Si O O O Si O O Si O Si O Si O O O O Si O O Si O Si O O O O Si O O Si O O Si Si O O Si Si O Si Si O O O Hf O Hf O Hf Hf Hf Hf Hf O O O O O Hf O O O O O O O Hf O Hf O Hf O Hf O O Hf O Hf O Hf O O O Hf O O O O Hf O O O O O Hf O Hf Hf O O O Hf O Hf O O O O Hf O Hf O O O O Dy O Dy O O Dy O O O Dy Dy Dy O O O O Sn Sn O O O", "tags": "011101100111100111110100110110010101000001100110000011000111101100001101111222121222221211121211222122211122121111222122121211211211111122222121111111111111111111111", "positions_angstrom": [[8.967, 6.445, 8.125], [0.289, 0.596, 12.832], [9.282, 2.121, 16.327], [5.109, 6.545, 9.842], [9.405, 0.626, 8.011], [3.606, 4.708, 9.029], [9.329, 5.032, 10.31], [9.169, 3.607, 6.256], [5.308, 5.463, 5.297], [0.731, 6.962, 20.021], [4.659, 1.861, 14.171], [8.407, 8.203, 11.851], [2.001, 9.309, 12.046], [7.286, 8.563, 7.888], [1.901, 3.538, 7.538], [0.54, 9.948, 11.743], [8.462, 0.068, 10.373], [2.014, 4.322, 8.93], [9.698, 10.294, 9.342], [4.308, 8.068, 11.742], [4.008, 9.13, 7.377], [3.564, 5.541, 11.885], [6.119, 5.39, 7.73], [0.86, 5.498, 8.798], [2.987, 9.374, 9.646], [8.648, 6.802, 12.63], [3.455, 10.267, 8.373], [7.346, 9.056, 12.727], [3.366, 9.248, 11.205], [6.698, 5.622, 6.178], [3.082, 10.198, 5.216], [0.519, 0.098, 10.237], [2.336, 0.606, 7.549], [7.958, 1.33, 11.251], [7.866, 4.524, 5.831], [7.973, 1.256, 12.868], [9.377, 0.523, 6.384], [7.292, 7.122, 5.822], [1.704, 3.716, 5.935], [3.676, 7.601, 5.082], [1.979, 0.696, 5.954], [3.6, 2.218, 16.411], [6.046, 6.194, 12.425], [3.804, 6.419, 7.262], [4.608, 0.813, 8.896], [3.239, 1.579, 14.942], [6.352, 1.324, 10.918], [8.884, 2.026, 5.932], [8.414, 7.812, 8.799], [9.402, 3.874, 7.841], [4.685, 5.792, 8.453], [0.396, 0.261, 5.806], [1.582, 3.482, 10.205], [10.181, 0.889, 15.613], [2.661, 4.949, 5.372], [9.754, 5.168, 8.746], [0.123, 4.007, 5.574], [10.48, 3.63, 12.454], [7.482, 5.795, 13.075], [9.767, 3.373, 15.421], [7.896, 7.77, 10.344], [7.172, 8.71, 6.254], [9.174, 3.962, 11.492], [4.106, 2.602, 10.997], [8.358, 9.813, 5.886], [4.127, 9.036, 5.761], [3.829, 6.07, 5.679], [2.122, 2.226, 5.378], [4.748, 6.506, 11.455], [4.794, 1.315, 10.449], [5.762, 9.239, 5.589], [9.738, 8.756, 8.862], [5.891, 4.068, 16.054], [3.854, 3.011, 18.354], [5.561, 9.588, 18.338], [3.799, 9.404, 22.383], [0.298, 5.523, 23.863], [2.046, 1.568, 23.487], [2.131, 8.408, 19.42], [7.295, 4.16, 22.393], [5.718, 5.605, 19.859], [2.048, 6.82, 23.491], [9.037, 5.571, 21.912], [7.299, 7.968, 23.918], [9.035, 0.32, 21.9], [0.297, 7.966, 23.914], [3.463, 9.551, 20.295], [0.297, 4.157, 22.389], [7.327, 6.943, 20.13], [2.562, 8.182, 17.269], [8.465, 9.927, 17.885], [5.55, 8.29, 22.103], [7.364, 9.594, 20.23], [2.046, 5.57, 21.908], [0.376, 9.611, 20.265], [0.065, 2.225, 13.866], [7.295, 2.715, 23.916], [7.297, 9.406, 22.384], [9.044, 3.044, 22.1], [9.345, 6.227, 19.803], [9.046, 8.29, 22.099], [0.296, 9.405, 22.385], [7.292, 0.273, 23.858], [9.455, 2.138, 17.894], [5.851, 2.134, 15.989], [3.954, 1.524, 19.814], [9.043, 1.57, 23.486], [5.545, 3.044, 22.102], [1.874, 1.043, 19.899], [5.548, 5.572, 21.91], [5.667, 1.927, 17.979], [4.378, 6.929, 15.637], [9.014, 3.209, 19.538], [2.004, 2.953, 18.99], [3.798, 0.27, 23.856], [2.049, 3.041, 22.097], [0.297, 2.714, 23.909], [9.129, 0.171, 19.678], [5.544, 0.321, 21.898], [3.798, 7.965, 23.914], [8.995, 4.838, 18.333], [2.047, 8.291, 22.099], [6.064, 6.385, 18.049], [5.549, 6.819, 23.496], [3.366, 6.81, 19.638], [5.789, 0.61, 19.664], [5.545, 1.566, 23.486], [9.068, 7.407, 18.207], [4.054, 4.299, 20.163], [0.289, 0.273, 23.856], [7.25, 8.246, 18.521], [10.431, 1.714, 20.127], [2.03, 5.249, 19.6], [5.966, 10.447, 15.3], [1.273, 6.061, 15.203], [0.09, 4.433, 20.3], [7.294, 5.524, 23.874], [9.046, 6.821, 23.496], [3.794, 2.713, 23.916], [3.797, 4.157, 22.39], [2.044, 0.318, 21.904], [1.713, 10.402, 18.277], [3.797, 5.523, 23.865], [1.127, 5.737, 17.842], [2.61, 3.699, 11.984], [7.201, 4.267, 20.234], [1.112, 9.697, 16.291], [7.792, 1.646, 15.903], [9.975, 8.397, 15.767], [4.66, 9.087, 16.428], [4.303, 0.075, 11.503], [2.059, 2.4, 14.116], [6.815, 8.072, 16.378], [6.008, 0.194, 13.102], [9.94, 6.167, 16.388], [8.218, 9.691, 15.696], [7.549, 5.863, 14.72], [2.936, 10.493, 15.216], [3.608, 4.907, 17.716], [7.636, 1.614, 19.833], [6.106, 6.044, 16.082], [2.654, 6.213, 16.541], [9.915, 8.813, 11.851], [7.954, 4.346, 12.508], [8.748, 2.609, 10.714]]}, "structure_after_r2SCAN": {"cell_angstrom": [10.5, 10.5, 29.0], "elements": "O O Si O O O O Si O O O Si O O O Si O Si Si O O O O O O O Si O Si Si O O O Si O O Si O Si O Si O O O O Si O O Si O Si O O O O Si O O Si O O Si Si O O Si Si O Si Si O O O Hf O Hf O Hf Hf Hf Hf Hf O O O O O Hf O O O O O O O Hf O Hf O Hf O Hf O O Hf O Hf O Hf O O O Hf O O O O Hf O O O O O Hf O Hf Hf O O O Hf O Hf O O O O Hf O Hf O O O O Dy O Dy O O Dy O O O Dy Dy Dy O O O O Sn Sn O O O", "tags": "011101100111100111110100110110010101000001100110000011000111101100001101111222121222221211121211222122211122121111222122121211211211111122222121111111111111111111111", "positions_angstrom": [[8.967, 6.445, 8.125], [0.138, 0.06, 13.044], [8.472, 1.717, 15.811], [5.04, 6.522, 9.853], [9.405, 0.626, 8.011], [3.616, 4.67, 8.995], [9.316, 5.071, 10.304], [9.169, 3.607, 6.256], [5.308, 5.463, 5.297], [-0.166, 6.483, 19.559], [4.214, 1.561, 13.926], [8.322, 8.073, 11.856], [1.968, 9.194, 11.983], [7.286, 8.563, 7.888], [1.901, 3.538, 7.538], [0.449, 9.697, 11.784], [8.277, 0.019, 10.189], [2.014, 4.32, 8.928], [9.638, 10.268, 9.333], [4.202, 7.954, 11.751], [4.008, 9.13, 7.377], [3.322, 5.455, 11.782], [6.119, 5.39, 7.73], [0.86, 5.498, 8.798], [2.96, 9.378, 9.635], [8.372, 6.705, 12.729], [3.455, 10.267, 8.373], [7.399, 9.084, 12.762], [3.356, 9.186, 11.185], [6.698, 5.622, 6.178], [3.082, 10.198, 5.216], [0.348, 0.033, 10.383], [2.336, 0.606, 7.549], [7.876, 1.374, 10.952], [7.866, 4.524, 5.831], [8.224, 1.328, 12.529], [9.377, 0.523, 6.384], [7.292, 7.122, 5.822], [1.704, 3.716, 5.935], [3.676, 7.601, 5.082], [1.979, 0.696, 5.954], [2.999, 1.737, 16.083], [5.806, 5.999, 12.391], [3.804, 6.419, 7.262], [4.608, 0.813, 8.896], [2.75, 1.17, 14.564], [6.264, 1.462, 10.928], [8.884, 2.026, 5.932], [8.414, 7.812, 8.799], [9.402, 3.874, 7.841], [4.685, 5.792, 8.453], [0.396, 0.261, 5.806], [1.492, 3.467, 10.155], [9.374, 0.42, 15.338], [2.661, 4.949, 5.372], [9.754, 5.168, 8.746], [0.123, 4.007, 5.574], [10.265, 3.373, 12.264], [7.245, 5.577, 12.968], [9.313, 2.969, 15.142], [7.848, 7.714, 10.331], [7.172, 8.71, 6.254], [9.044, 3.865, 11.303], [3.845, 2.45, 11.052], [8.358, 9.813, 5.886], [4.127, 9.036, 5.761], [3.829, 6.07, 5.679], [2.122, 2.226, 5.378], [4.544, 6.388, 11.417], [4.698, 1.29, 10.464], [5.762, 9.239, 5.589], [9.743, 8.739, 8.857], [5.276, 3.675, 15.749], [2.996, 2.54, 18.006], [4.707, 9.179, 17.851], [2.882, 8.904, 21.926], [-0.62, 5.023, 23.406], [1.129, 1.068, 23.03], [1.249, 7.901, 18.871], [6.377, 3.66, 21.936], [4.766, 5.184, 19.394], [1.13, 6.32, 23.034], [8.12, 5.071, 21.454], [6.382, 7.468, 23.461], [8.118, -0.18, 21.443], [-0.62, 7.466, 23.457], [2.502, 9.047, 19.82], [-0.621, 3.657, 21.932], [6.404, 6.469, 19.71], [1.87, 7.731, 16.739], [7.577, 9.479, 17.472], [4.632, 7.79, 21.645], [6.442, 9.095, 19.797], [1.128, 5.07, 21.451], [-0.502, 9.146, 19.792], [-0.443, 1.856, 13.582], [6.377, 2.215, 23.459], [6.379, 8.906, 21.926], [8.126, 2.544, 21.642], [8.439, 5.768, 19.367], [8.129, 7.79, 21.642], [-0.622, 8.905, 21.928], [6.374, -0.227, 23.4], [8.133, 1.77, 17.359], [5.215, 1.765, 15.815], [3.042, 0.997, 19.385], [8.125, 1.07, 23.028], [4.628, 2.544, 21.645], [0.977, 0.507, 19.408], [4.631, 5.072, 21.453], [4.93, 1.61, 17.769], [3.711, 6.402, 15.14], [8.066, 2.745, 19.082], [1.115, 2.466, 18.51], [2.881, -0.23, 23.399], [1.131, 2.541, 21.64], [-0.62, 2.214, 23.452], [8.227, -0.324, 19.264], [4.627, -0.179, 21.441], [2.88, 7.465, 23.457], [8.169, 4.408, 17.888], [1.13, 7.791, 21.642], [5.153, 6.053, 17.622], [4.631, 6.319, 23.039], [2.5, 6.314, 19.206], [4.917, 0.137, 19.26], [4.627, 1.066, 23.029], [8.169, 6.951, 17.774], [3.117, 3.816, 19.769], [-0.629, -0.227, 23.399], [6.358, 7.793, 18.109], [9.508, 1.234, 19.512], [1.135, 4.76, 19.203], [5.416, 10.052, 15.022], [0.66, 5.401, 14.754], [-0.813, 3.944, 19.848], [6.376, 5.024, 23.416], [8.128, 6.321, 23.038], [2.876, 2.213, 23.459], [2.88, 3.657, 21.933], [1.126, -0.182, 21.446], [0.845, 9.9, 17.758], [2.879, 5.023, 23.408], [0.424, 5.339, 17.403], [2.325, 3.607, 12.023], [6.278, 3.812, 19.759], [0.504, 9.321, 15.679], [7.07, 1.464, 14.971], [9.433, 7.856, 15.427], [3.98, 8.632, 15.865], [4.392, -0.056, 11.458], [1.626, 2.064, 13.787], [6.084, 7.597, 15.906], [6.063, 0.328, 13.098], [9.27, 5.616, 15.954], [7.654, 9.044, 15.338], [7.172, 5.387, 14.606], [2.47, 10.081, 14.8], [2.909, 4.421, 17.305], [6.755, 1.112, 19.517], [5.458, 5.618, 15.693], [1.994, 5.75, 16.108], [9.885, 8.502, 11.75], [7.776, 4.222, 12.262], [8.589, 2.647, 10.324]]}, "notes_on_the_results": {"known_limit": "Where our DFT code holds a lanthanide's 4f shell in the core, it uses pslibrary's PAW files with an added f projector. That projector was set by agreement with VASP, so a repeat in VASP isn't wholly independent. "}, "run_times": ["melt and quench of 2 cells with the learned potential PET-MAD, 64 runs (165 atoms): 2,145 to 5,283 s each on 4 vCPUs (AMD EPYC, Intel Xeon).", "r²SCAN relaxation in our DFT code, 126 runs (165 atoms): 118 to 1,327 s each on 16 vCPUs (AMD EPYC, Intel Xeon).", "HSE06 single point in our DFT code, 4 runs (165 atoms): 868 to 1,175 s each on 16 vCPUs (AMD EPYC, Intel Xeon)."]}